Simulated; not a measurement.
{"material": "monolayer InSe on Sn(100)", "family": "contacts to monolayer semiconductors", "design": {"channel": "InSe", "contact": "Sn", "face": null}, "system": "monolayer InSe on Sn(100)", "channel": "InSe", "contact": "Sn", "contact_structure": "white tin", "contact_face": "(100)", "method": "One unstrained sheet on a slab of the contact, relaxed in r²SCAN+rVV10 by our DFT code, with 0.1 eV of Gaussian smearing, from a structure that the learned potential PET-MAD had chosen and relaxed. The free sheet's HSE06 band edges, with spin–orbit shifts from r²SCAN in VASP, are placed by the electrostatic potential at the sheet's innermost atoms. The values are the cells' weighted mean.", "check_against_measurements": {"summary": "Against published spectra of 18 monolayers on clean conductors (such as those of Bruix et al.), hole barriers were 0.20 eV off (root mean square, and 0.64 at worst), and the change from one channel to another 0.13 eV off, while three monolayer transistors' electron barriers (Xing et al. and Liu et al.) were 0.16 to 0.63 eV under the calculated ones. The change from one contact to another is much less sure: in those spectra it was 0.23 eV off, no better than predicting no change (0.20), and in devices, mostly of thicker flakes that were calculated as one sheet, it was 0.34 eV off against 0.42, a gain that rests on one laboratory's series, with only 5 of 14 large calculated changes measured at half their size or more. One more measured contact gave no result, as its relaxation didn't settle. A later comparison, with one spectrum each of MoSSe, WSSe, PtTe₂, phosphorene, arsenene and PbI₂ (such as that of Sakano et al.), was worse: their hole barriers were 0.38 eV off (0.73 for phosphorene), and a change of channel 0.41 eV, against 0.73 for predicting none. Beyond those, only the dichalcogenides of Mo and W, PtSe₂, InSe and GaSe were compared. The other properties, the metallic compounds and most of the other contacts weren't.", "properties": {"electron barrier": {"bar": "missed, with an error of 0.23 eV in a change of contact in spectra, against 0.20 for predicting no change, though it met the bar in devices and, over all the spectra, for a change of channel", "least_change_taken_as_resolved": "0.45 eV"}, "hole barrier": {"bar": "missed, with an error of 0.23 eV in a change of contact in spectra, against 0.20 for predicting no change, though it met the bar in devices and, over all the spectra, for a change of channel", "least_change_taken_as_resolved": "0.45 eV"}}, "failed": {"a barrier's change between two contacts, against spectra": "an error in a change of 0.23 eV, against a bar of 0.40 and 0.20 for predicting no change, though it beat that against devices"}}, "limits": "This is an ideal, clean and static contact to an undoped sheet, unlike a metal that is evaporated straight onto one. The free sheet's edges are moved rigidly, which leaves out the contact's screening of the gap and the mixing of their states. Barriers read from transistors can be far lower. Only pure Fe, Co and Ni have spin, and no charge density wave is looked for, though a contact's free top layer can relax into one. The sheet can shift one thin slab's work function by up to about 0.3 eV.", "definitions": "The electron barrier is the sheet's conduction edge less the Fermi level, and the hole barrier the Fermi level less its valence edge. The spacing is between the two facing planes of atoms. The work of separation parts the two without letting either relax.", "free_sheet": {"structure": "GaSe type", "lattice_A": [4.007, 4.007], "ionisation_energy_eV": 6.473, "electron_affinity_eV": 4.061}, "values": {"electron_barrier_eV": 0.244, "hole_barrier_eV": 2.168, "work_function_of_slab_underside_eV": 4.187, "vacuum_level_change_on_adding_sheet_eV": 0.15, "rigid_work_of_separation_J_per_m2": 0.316, "spacing_between_outer_planes_A": 3.399}, "cells": [{"contact_thickness": "4 planes", "contact_strains": [0.0134, -0.0127], "area_A2": 222.49, "weight": 0.5, "values": {"electron_barrier_eV": 0.193, "hole_barrier_eV": 2.219, "work_function_of_slab_underside_eV": 4.154, "vacuum_level_change_on_adding_sheet_eV": 0.12, "rigid_work_of_separation_J_per_m2": 0.312, "spacing_between_outer_planes_A": 3.44}, "largest_force_eV_per_A": 0.014, "structure_from_learned_potential": {"cell_A": [[-12.021, 6.941, 0.0], [-14.025, -10.411, 0.0], [0.0, 0.0, 31.312]], "symbols": ["In", "In", "Se", "Se", "In", "In", "Se", "Se", "In", "In", "Se", "Se", "In", "In", "Se", "Se", "In", "In", "Se", "Se", "In", "In", "Se", "Se", "In", "In", "Se", "Se", "In", "In", "Se", "Se", "In", "In", "Se", "Se", "In", "In", "Se", "Se", "In", "In", "Se", "Se", "In", "In", "Se", "Se", "In", "In", "Se", "Se", "In", "In", "Se", "Se", "In", "In", "Se", "Se", "In", "In", "Se", "Se", "Sn", "Sn", "Sn", "Sn", "Sn", "Sn", "Sn", "Sn", "Sn", "Sn", "Sn", "Sn", "Sn", "Sn", "Sn", "Sn", "Sn", "Sn", "Sn", "Sn", "Sn", "Sn", "Sn", "Sn", "Sn", "Sn", "Sn", "Sn", "Sn", "Sn", "Sn", "Sn", "Sn", "Sn", "Sn", "Sn", "Sn", "Sn", "Sn", "Sn", "Sn", "Sn", "Sn", "Sn", "Sn", "Sn", "Sn", "Sn", "Sn", "Sn", "Sn", "Sn", "Sn", "Sn", "Sn", "Sn", "Sn", "Sn", "Sn", "Sn", "Sn", "Sn", "Sn", "Sn", "Sn", "Sn", "Sn", "Sn", "Sn", "Sn", "Sn", "Sn", "Sn", "Sn", "Sn", "Sn", "Sn", "Sn", "Sn", "Sn", "Sn", "Sn", "Sn", "Sn", "Sn", "Sn", "Sn", "Sn", "Sn", "Sn", "Sn", "Sn", "Sn", "Sn", "Sn", "Sn"], "positions_A": [[-47.851, -6.618, 23.019], [-47.862, -6.642, 20.211], [-47.845, -4.304, 24.296], [-47.846, -4.317, 18.913], [-41.84, -10.088, 23.026], [-41.85, -10.113, 20.22], [-41.841, -7.771, 24.298], [-41.838, -7.789, 18.922], [-43.844, -6.612, 23.017], [-43.847, -6.618, 20.212], [-43.844, -4.305, 24.305], [-43.836, -4.32, 18.88], [-45.841, -3.145, 23.017], [-45.822, -3.156, 20.208], [-45.846, -0.838, 24.308], [-45.834, -0.851, 18.892], [-37.829, -10.083, 23.024], [-37.825, -10.087, 20.221], [-37.833, -7.773, 24.309], [-37.822, -7.787, 18.893], [-39.833, -6.615, 23.022], [-39.814, -6.626, 20.215], [-39.836, -4.306, 24.309], [-39.825, -4.321, 18.898], [-41.839, -3.148, 23.026], [-41.83, -3.175, 20.218], [-41.838, -0.836, 24.31], [-41.831, -0.858, 18.917], [-35.828, -6.617, 23.027], [-35.814, -6.64, 20.218], [-35.826, -4.305, 24.312], [-35.821, -4.324, 18.915], [-37.83, -3.146, 23.031], [-37.828, -3.168, 20.225], [-37.829, -0.831, 24.311], [-37.824, -0.85, 18.916], [-39.834, 0.325, 23.03], [-39.828, 0.31, 20.225], [-39.833, 2.64, 24.311], [-39.829, 2.622, 18.906], [-31.82, -6.617, 23.03], [-31.817, -6.64, 20.223], [-31.818, -4.304, 24.312], [-31.813, -4.322, 18.916], [-33.822, -3.146, 23.029], [-33.817, -3.16, 20.223], [-33.823, -0.829, 24.307], [-33.822, -0.848, 18.902], [-35.828, 0.328, 23.025], [-35.821, 0.313, 20.217], [-35.825, 2.64, 24.31], [-35.829, 2.622, 18.885], [-29.817, -3.145, 23.028], [-29.809, -3.163, 20.22], [-29.819, -0.83, 24.309], [-29.817, -0.851, 18.894], [-31.821, 0.325, 23.023], [-31.818, 0.297, 20.214], [-31.82, 2.64, 24.298], [-31.819, 2.624, 18.905], [-25.809, -3.148, 23.026], [-25.804, -3.175, 20.219], [-25.808, -0.831, 24.303], [-25.801, -0.844, 18.923], [0.45, -0.04, 15.58], [-2.739, 0.254, 15.623], [-5.889, 0.543, 15.64], [-6.542, -5.236, 15.631], [-9.061, 0.83, 15.6], [-9.727, -4.948, 15.589], [-12.249, 1.121, 15.605], [-12.932, -4.659, 15.62], [-15.414, 1.412, 15.643], [-16.078, -4.373, 15.686], [-19.206, -4.094, 15.672], [-22.379, -3.805, 15.587], [-12.634, -1.761, 15.631], [-15.833, -1.469, 15.596], [-19.045, -1.174, 15.617], [-19.68, -6.97, 15.588], [-22.209, -0.889, 15.694], [-8.826, 3.731, 15.635], [-13.315, -7.552, 15.676], [-11.978, 4.022, 15.646], [-16.471, -7.261, 15.605], [-15.154, 4.313, 15.606], [-6.32, -2.334, 15.61], [-9.488, -2.048, 15.645], [-15.276, -7.374, 12.853], [-18.448, -7.085, 12.853], [-7.595, 3.615, 12.853], [-8.263, -2.169, 12.853], [-10.768, 3.904, 12.853], [-11.436, -1.88, 12.853], [-13.94, 4.193, 12.853], [-14.608, -1.59, 12.853], [-5.091, -2.458, 12.853], [-17.78, -1.301, 12.853], [-20.952, -1.012, 12.853], [-12.103, -7.664, 12.853], [-13.481, 1.229, 12.853], [-16.653, 1.518, 12.853], [-7.804, -5.134, 12.853], [-20.493, -3.977, 12.853], [-10.976, -4.844, 12.853], [-23.666, -3.688, 12.853], [-14.149, -4.555, 12.853], [-0.792, 0.072, 12.853], [-17.321, -4.266, 12.853], [-3.964, 0.361, 12.853], [-7.136, 0.65, 12.853], [-10.309, 0.939, 12.853], [-16.526, -4.338, 9.892], [-19.699, -4.048, 9.892], [-22.871, -3.759, 9.892], [-9.514, 0.868, 9.892], [-26.043, -3.47, 9.892], [-12.686, 1.157, 9.892], [-3.169, 0.289, 9.892], [-15.859, 1.446, 9.892], [-6.342, 0.578, 9.892], [-19.031, 1.735, 9.892], [-10.182, -4.916, 9.892], [-13.354, -4.627, 9.892], [-14.732, 4.265, 9.892], [-5.883, -2.386, 9.892], [-9.055, -2.097, 9.892], [-21.744, -0.94, 9.892], [-12.227, -1.808, 9.892], [-12.895, -7.592, 9.892], [-15.4, -1.519, 9.892], [-16.067, -7.302, 9.892], [-18.572, -1.23, 9.892], [-19.24, -7.013, 9.892], [-8.387, 3.687, 9.892], [-11.559, 3.976, 9.892], [-17.777, -1.301, 7.001], [-20.95, -1.012, 7.001], [-12.1, -7.663, 7.001], [-10.765, 3.904, 7.001], [-15.273, -7.374, 7.001], [-13.937, 4.193, 7.001], [-18.445, -7.085, 7.001], [-5.088, -2.458, 7.001], [-7.592, 3.615, 7.001], [-8.26, -2.169, 7.001], [-11.433, -1.88, 7.001], [-14.605, -1.59, 7.001], [-3.961, 0.361, 7.0], [-7.133, 0.65, 7.0], [-10.306, 0.94, 7.0], [-10.974, -4.844, 7.0], [-13.478, 1.229, 7.0], [-14.146, -4.555, 7.0], [-16.65, 1.518, 7.0], [-17.318, -4.266, 7.0], [-7.801, -5.134, 7.0], [-20.49, -3.977, 7.0], [-23.663, -3.688, 7.0], [-0.789, 0.072, 7.0]]}, "structure_after_dft": {"cell_A": [[-12.021, 6.941, 0.0], [-14.025, -10.411, 0.0], [0.0, 0.0, 31.312]], "symbols": ["In", "In", "Se", "Se", "In", "In", "Se", "Se", "In", "In", "Se", "Se", "In", "In", "Se", "Se", "In", "In", "Se", "Se", "In", "In", "Se", "Se", "In", "In", "Se", "Se", "In", "In", "Se", "Se", "In", "In", "Se", "Se", "In", "In", "Se", "Se", "In", "In", "Se", "Se", "In", "In", "Se", "Se", "In", "In", "Se", "Se", "In", "In", "Se", "Se", "In", "In", "Se", "Se", "In", "In", "Se", "Se", "Sn", "Sn", "Sn", "Sn", "Sn", "Sn", "Sn", "Sn", "Sn", "Sn", "Sn", "Sn", "Sn", "Sn", "Sn", "Sn", "Sn", "Sn", "Sn", "Sn", "Sn", "Sn", "Sn", "Sn", "Sn", "Sn", "Sn", "Sn", "Sn", "Sn", "Sn", "Sn", "Sn", "Sn", "Sn", "Sn", "Sn", "Sn", "Sn", "Sn", "Sn", "Sn", "Sn", "Sn", "Sn", "Sn", "Sn", "Sn", "Sn", "Sn", "Sn", "Sn", "Sn", "Sn", "Sn", "Sn", "Sn", "Sn", "Sn", "Sn", "Sn", "Sn", "Sn", "Sn", "Sn", "Sn", "Sn", "Sn", "Sn", "Sn", "Sn", "Sn", "Sn", "Sn", "Sn", "Sn", "Sn", "Sn", "Sn", "Sn", "Sn", "Sn", "Sn", "Sn", "Sn", "Sn", "Sn", "Sn", "Sn", "Sn", "Sn", "Sn", "Sn", "Sn", "Sn", "Sn"], "positions_A": [[-47.854, -6.63, 23.066], [-47.862, -6.634, 20.281], [-47.848, -4.313, 24.333], [-47.848, -4.313, 19.002], [-41.845, -10.1, 23.072], [-41.853, -10.108, 20.288], [-41.84, -7.781, 24.334], [-41.84, -7.786, 19.011], [-43.845, -6.621, 23.064], [-43.851, -6.617, 20.28], [-43.847, -4.313, 24.346], [-43.839, -4.31, 18.983], [-45.843, -3.15, 23.064], [-45.836, -3.147, 20.277], [-45.847, -0.846, 24.355], [-45.843, -0.838, 18.983], [-37.833, -10.092, 23.068], [-37.831, -10.09, 20.284], [-37.832, -7.783, 24.347], [-37.827, -7.779, 18.993], [-39.83, -6.62, 23.071], [-39.827, -6.617, 20.284], [-39.839, -4.314, 24.358], [-39.836, -4.309, 18.99], [-41.839, -3.157, 23.077], [-41.838, -3.16, 20.29], [-41.838, -0.844, 24.351], [-41.84, -0.847, 19.0], [-35.824, -6.627, 23.077], [-35.82, -6.629, 20.29], [-35.825, -4.314, 24.351], [-35.831, -4.313, 19.004], [-37.834, -3.161, 23.081], [-37.836, -3.16, 20.296], [-37.827, -0.841, 24.345], [-37.832, -0.847, 19.002], [-39.835, 0.31, 23.073], [-39.836, 0.313, 20.287], [-39.833, 2.623, 24.349], [-39.836, 2.621, 18.987], [-31.823, -6.632, 23.077], [-31.823, -6.633, 20.292], [-31.818, -4.314, 24.344], [-31.819, -4.318, 19.003], [-33.824, -3.158, 23.071], [-33.823, -3.154, 20.285], [-33.823, -0.845, 24.346], [-33.826, -0.847, 18.982], [-35.823, 0.31, 23.066], [-35.823, 0.312, 20.279], [-35.825, 2.622, 24.346], [-35.834, 2.624, 18.981], [-29.812, -3.161, 23.071], [-29.813, -3.161, 20.285], [-29.82, -0.847, 24.346], [-29.823, -0.85, 18.987], [-31.822, 0.308, 23.067], [-31.826, 0.302, 20.281], [-31.821, 2.626, 24.334], [-31.827, 2.624, 18.998], [-25.808, -3.165, 23.072], [-25.814, -3.173, 20.286], [-25.81, -0.845, 24.337], [-25.813, -0.848, 19.01], [0.6, -0.064, 15.538], [-2.572, 0.235, 15.551], [-5.728, 0.525, 15.559], [-6.368, -5.274, 15.547], [-8.899, 0.807, 15.556], [-9.58, -4.989, 15.543], [-12.062, 1.094, 15.554], [-12.762, -4.692, 15.556], [-15.215, 1.386, 15.557], [-15.891, -4.392, 15.571], [-19.03, -4.108, 15.558], [-22.232, -3.829, 15.538], [-12.793, -1.754, 15.557], [-15.974, -1.453, 15.546], [-19.203, -1.164, 15.544], [-19.836, -6.944, 15.541], [-22.395, -0.887, 15.564], [-9.013, 3.751, 15.551], [-13.509, -7.54, 15.569], [-12.178, 4.037, 15.567], [-16.646, -7.24, 15.556], [-15.332, 4.328, 15.566], [-6.48, -2.329, 15.558], [-9.643, -2.047, 15.559], [-15.276, -7.374, 12.828], [-18.448, -7.085, 12.828], [-7.595, 3.615, 12.828], [-8.263, -2.169, 12.828], [-10.768, 3.904, 12.828], [-11.436, -1.88, 12.828], [-13.94, 4.193, 12.828], [-14.608, -1.59, 12.828], [-5.091, -2.458, 12.828], [-17.78, -1.301, 12.828], [-20.952, -1.012, 12.828], [-12.103, -7.664, 12.828], [-13.481, 1.229, 12.827], [-16.653, 1.518, 12.827], [-7.804, -5.134, 12.827], [-20.493, -3.977, 12.827], [-10.976, -4.844, 12.827], [-23.666, -3.688, 12.827], [-14.149, -4.555, 12.827], [-0.792, 0.072, 12.827], [-17.321, -4.266, 12.827], [-3.964, 0.361, 12.827], [-7.136, 0.65, 12.827], [-10.309, 0.939, 12.827], [-16.526, -4.338, 9.85], [-19.699, -4.048, 9.85], [-22.871, -3.759, 9.85], [-9.514, 0.868, 9.85], [-26.043, -3.47, 9.85], [-12.686, 1.157, 9.85], [-3.169, 0.289, 9.85], [-15.859, 1.446, 9.85], [-6.342, 0.578, 9.85], [-19.031, 1.735, 9.85], [-10.182, -4.916, 9.85], [-13.354, -4.627, 9.85], [-14.732, 4.265, 9.85], [-5.883, -2.386, 9.85], [-9.055, -2.097, 9.85], [-21.744, -0.94, 9.85], [-12.227, -1.808, 9.85], [-12.895, -7.592, 9.85], [-15.4, -1.519, 9.85], [-16.067, -7.302, 9.85], [-18.572, -1.23, 9.85], [-19.24, -7.013, 9.85], [-8.387, 3.687, 9.85], [-11.559, 3.976, 9.85], [-17.777, -1.301, 6.963], [-20.95, -1.012, 6.963], [-12.1, -7.663, 6.963], [-10.765, 3.904, 6.963], [-15.273, -7.374, 6.963], [-13.937, 4.193, 6.963], [-18.445, -7.085, 6.963], [-5.088, -2.458, 6.963], [-7.592, 3.615, 6.963], [-8.26, -2.169, 6.963], [-11.433, -1.88, 6.963], [-14.605, -1.59, 6.963], [-3.961, 0.361, 6.962], [-7.133, 0.65, 6.962], [-10.306, 0.94, 6.962], [-10.974, -4.844, 6.962], [-13.478, 1.229, 6.962], [-14.146, -4.555, 6.962], [-16.65, 1.518, 6.962], [-17.318, -4.266, 6.962], [-7.801, -5.134, 6.962], [-20.49, -3.977, 6.962], [-23.663, -3.688, 6.962], [-0.789, 0.072, 6.962]]}}, {"contact_thickness": "5 planes", "contact_strains": [0.0134, -0.0127], "area_A2": 222.49, "weight": 0.5, "values": {"electron_barrier_eV": 0.296, "hole_barrier_eV": 2.116, "work_function_of_slab_underside_eV": 4.22, "vacuum_level_change_on_adding_sheet_eV": 0.179, "rigid_work_of_separation_J_per_m2": 0.32, "spacing_between_outer_planes_A": 3.358}, "largest_force_eV_per_A": 0.024, "structure_from_learned_potential": {"cell_A": [[-12.021, 6.941, 0.0], [-14.025, -10.411, 0.0], [0.0, 0.0, 34.313]], "symbols": ["In", "In", "Se", "Se", "In", "In", "Se", "Se", "In", "In", "Se", "Se", "In", "In", "Se", "Se", "In", "In", "Se", "Se", "In", "In", "Se", "Se", "In", "In", "Se", "Se", "In", "In", "Se", "Se", "In", "In", "Se", "Se", "In", "In", "Se", "Se", "In", "In", "Se", "Se", "In", "In", "Se", "Se", "In", "In", "Se", "Se", "In", "In", "Se", "Se", "In", "In", "Se", "Se", "In", "In", "Se", "Se", "Sn", "Sn", "Sn", "Sn", "Sn", "Sn", "Sn", "Sn", "Sn", "Sn", "Sn", "Sn", "Sn", "Sn", "Sn", "Sn", "Sn", "Sn", "Sn", "Sn", "Sn", "Sn", "Sn", "Sn", "Sn", "Sn", "Sn", "Sn", "Sn", "Sn", "Sn", "Sn", "Sn", "Sn", "Sn", "Sn", "Sn", "Sn", "Sn", "Sn", "Sn", "Sn", "Sn", "Sn", "Sn", "Sn", "Sn", "Sn", "Sn", "Sn", "Sn", "Sn", "Sn", "Sn", "Sn", "Sn", "Sn", "Sn", "Sn", "Sn", "Sn", "Sn", "Sn", "Sn", "Sn", "Sn", "Sn", "Sn", "Sn", "Sn", "Sn", "Sn", "Sn", "Sn", "Sn", "Sn", "Sn", "Sn", "Sn", "Sn", "Sn", "Sn", "Sn", "Sn", "Sn", "Sn", "Sn", "Sn", "Sn", "Sn", "Sn", "Sn", "Sn", "Sn", "Sn", "Sn", "Sn", "Sn", "Sn", "Sn", "Sn", "Sn", "Sn", "Sn", "Sn", "Sn", "Sn", "Sn", "Sn", "Sn", "Sn", "Sn", "Sn", "Sn", "Sn", "Sn", "Sn", "Sn", "Sn", "Sn"], "positions_A": [[-41.623, -9.561, 26.021], [-41.619, -9.589, 23.215], [-41.622, -7.247, 27.3], [-41.613, -7.277, 21.906], [-35.614, -13.03, 26.016], [-35.611, -13.057, 23.209], [-35.612, -10.721, 27.302], [-35.598, -10.748, 21.897], [-37.613, -9.56, 26.018], [-37.596, -9.578, 23.211], [-37.618, -7.249, 27.302], [-37.598, -7.271, 21.895], [-39.619, -6.086, 26.017], [-39.601, -6.109, 23.209], [-39.622, -3.774, 27.304], [-39.614, -3.796, 21.894], [-31.604, -13.028, 26.018], [-31.584, -13.048, 23.213], [-31.605, -10.718, 27.306], [-31.597, -10.748, 21.887], [-33.608, -9.561, 26.022], [-33.587, -9.589, 23.213], [-33.615, -7.25, 27.31], [-33.6, -7.273, 21.912], [-35.614, -6.085, 26.026], [-35.606, -6.115, 23.22], [-35.618, -3.772, 27.31], [-35.611, -3.792, 21.912], [-29.604, -9.557, 26.021], [-29.594, -9.593, 23.214], [-29.601, -7.247, 27.312], [-29.598, -7.264, 21.924], [-31.609, -6.086, 26.039], [-31.605, -6.116, 23.235], [-31.609, -3.768, 27.313], [-31.603, -3.795, 21.926], [-33.615, -2.614, 26.029], [-33.61, -2.638, 23.224], [-33.613, -0.298, 27.306], [-33.608, -0.329, 21.891], [-25.598, -9.554, 26.024], [-25.598, -9.586, 23.217], [-25.593, -7.24, 27.305], [-25.59, -7.259, 21.912], [-27.601, -6.082, 26.029], [-27.596, -6.102, 23.224], [-27.599, -3.769, 27.313], [-27.592, -3.796, 21.894], [-29.604, -2.615, 26.028], [-29.59, -2.641, 23.22], [-29.604, -0.301, 27.307], [-29.592, -0.332, 21.895], [-23.593, -6.083, 26.018], [-23.581, -6.111, 23.21], [-23.591, -3.772, 27.302], [-23.58, -3.8, 21.885], [-25.597, -2.619, 26.021], [-25.59, -2.653, 23.211], [-25.593, -0.306, 27.301], [-25.577, -0.333, 21.912], [-19.586, -6.091, 26.02], [-19.576, -6.129, 23.211], [-19.585, -3.776, 27.296], [-19.573, -3.805, 21.911], [0.171, -0.004, 18.583], [-3.041, 0.281, 18.598], [-6.223, 0.557, 18.627], [-6.976, -5.172, 18.637], [-9.421, 0.838, 18.635], [-10.159, -4.868, 18.638], [-12.625, 1.136, 18.62], [-13.336, -4.587, 18.63], [-15.815, 1.454, 18.624], [-16.465, -4.316, 18.648], [-19.565, -4.039, 18.675], [-22.695, -3.761, 18.63], [-12.26, -1.811, 18.632], [-15.485, -1.502, 18.623], [-18.723, -1.186, 18.608], [-19.427, -7.004, 18.576], [-21.947, -0.884, 18.626], [-8.566, 3.682, 18.619], [-13.095, -7.545, 18.637], [-11.698, 3.967, 18.653], [-16.241, -7.279, 18.595], [-14.802, 4.259, 18.633], [-5.906, -2.394, 18.622], [-9.066, -2.105, 18.631], [-15.276, -7.374, 15.764], [-18.448, -7.085, 15.764], [-7.595, 3.615, 15.764], [-8.263, -2.169, 15.764], [-10.768, 3.904, 15.764], [-11.436, -1.88, 15.764], [-13.94, 4.193, 15.764], [-14.608, -1.59, 15.764], [-5.091, -2.458, 15.764], [-17.78, -1.301, 15.764], [-20.952, -1.012, 15.764], [-12.103, -7.664, 15.764], [-13.481, 1.229, 15.764], [-16.653, 1.518, 15.764], [-7.804, -5.134, 15.764], [-20.493, -3.977, 15.764], [-10.976, -4.844, 15.764], [-23.666, -3.688, 15.764], [-14.149, -4.555, 15.764], [-0.792, 0.072, 15.764], [-17.321, -4.266, 15.764], [-3.964, 0.361, 15.764], [-7.136, 0.65, 15.764], [-10.309, 0.939, 15.764], [-16.526, -4.338, 12.828], [-19.699, -4.048, 12.828], [-22.871, -3.759, 12.828], [-9.514, 0.868, 12.828], [-26.043, -3.47, 12.828], [-12.686, 1.157, 12.828], [-3.169, 0.289, 12.828], [-15.859, 1.446, 12.828], [-6.342, 0.578, 12.828], [-19.031, 1.735, 12.828], [-10.182, -4.916, 12.828], [-13.354, -4.627, 12.828], [-14.732, 4.265, 12.827], [-5.883, -2.386, 12.827], [-9.055, -2.097, 12.827], [-21.744, -0.94, 12.827], [-12.227, -1.808, 12.827], [-12.895, -7.592, 12.827], [-15.4, -1.519, 12.827], [-16.067, -7.302, 12.827], [-18.572, -1.23, 12.827], [-19.24, -7.013, 12.827], [-8.387, 3.687, 12.827], [-11.559, 3.976, 12.827], [-17.777, -1.301, 9.891], [-20.95, -1.012, 9.891], [-12.1, -7.663, 9.891], [-10.765, 3.904, 9.891], [-15.273, -7.374, 9.891], [-13.937, 4.193, 9.891], [-18.445, -7.085, 9.891], [-5.088, -2.458, 9.891], [-7.592, 3.615, 9.891], [-8.26, -2.169, 9.891], [-11.433, -1.88, 9.891], [-14.605, -1.59, 9.891], [-3.961, 0.361, 9.891], [-7.133, 0.65, 9.891], [-10.306, 0.94, 9.891], [-10.974, -4.844, 9.891], [-13.478, 1.229, 9.891], [-14.146, -4.555, 9.891], [-16.65, 1.518, 9.891], [-17.318, -4.266, 9.891], [-7.801, -5.134, 9.891], [-20.49, -3.977, 9.891], [-23.663, -3.688, 9.891], [-0.789, 0.072, 9.891], [-19.028, 1.735, 7.001], [-10.179, -4.916, 7.001], [-13.351, -4.627, 7.001], [-26.04, -3.47, 7.001], [-16.524, -4.338, 7.001], [-3.166, 0.289, 7.001], [-19.696, -4.048, 7.001], [-6.339, 0.579, 7.001], [-22.868, -3.759, 7.001], [-9.511, 0.868, 7.001], [-12.683, 1.157, 7.001], [-15.856, 1.446, 7.001], [-19.237, -7.013, 7.0], [-8.384, 3.687, 7.0], [-11.556, 3.976, 7.0], [-12.224, -1.808, 7.0], [-14.729, 4.265, 7.0], [-15.397, -1.519, 7.0], [-5.88, -2.386, 7.0], [-18.569, -1.229, 7.0], [-9.052, -2.097, 7.0], [-21.741, -0.94, 7.0], [-12.892, -7.592, 7.0], [-16.064, -7.302, 7.0]]}, "structure_after_dft": {"cell_A": [[-12.021, 6.941, 0.0], [-14.025, -10.411, 0.0], [0.0, 0.0, 34.313]], "symbols": ["In", "In", "Se", "Se", "In", "In", "Se", "Se", "In", "In", "Se", "Se", "In", "In", "Se", "Se", "In", "In", "Se", "Se", "In", "In", "Se", "Se", "In", "In", "Se", "Se", "In", "In", "Se", "Se", "In", "In", "Se", "Se", "In", "In", "Se", "Se", "In", "In", "Se", "Se", "In", "In", "Se", "Se", "In", "In", "Se", "Se", "In", "In", "Se", "Se", "In", "In", "Se", "Se", "In", "In", "Se", "Se", "Sn", "Sn", "Sn", "Sn", "Sn", "Sn", "Sn", "Sn", "Sn", "Sn", "Sn", "Sn", "Sn", "Sn", "Sn", "Sn", "Sn", "Sn", "Sn", "Sn", "Sn", "Sn", "Sn", "Sn", "Sn", "Sn", "Sn", "Sn", "Sn", "Sn", "Sn", "Sn", "Sn", "Sn", "Sn", "Sn", "Sn", "Sn", "Sn", "Sn", "Sn", "Sn", "Sn", "Sn", "Sn", "Sn", "Sn", "Sn", "Sn", "Sn", "Sn", "Sn", "Sn", "Sn", "Sn", "Sn", "Sn", "Sn", "Sn", "Sn", "Sn", "Sn", "Sn", "Sn", "Sn", "Sn", "Sn", "Sn", "Sn", "Sn", "Sn", "Sn", "Sn", "Sn", "Sn", "Sn", "Sn", "Sn", "Sn", "Sn", "Sn", "Sn", "Sn", "Sn", "Sn", "Sn", "Sn", "Sn", "Sn", "Sn", "Sn", "Sn", "Sn", "Sn", "Sn", "Sn", "Sn", "Sn", "Sn", "Sn", "Sn", "Sn", "Sn", "Sn", "Sn", "Sn", "Sn", "Sn", "Sn", "Sn", "Sn", "Sn", "Sn", "Sn", "Sn", "Sn", "Sn", "Sn", "Sn", "Sn"], "positions_A": [[-41.626, -9.573, 26.029], [-41.63, -9.568, 23.24], [-41.623, -7.259, 27.302], [-41.62, -7.258, 21.944], [-35.614, -13.047, 26.018], [-35.616, -13.039, 23.231], [-35.61, -10.733, 27.287], [-35.607, -10.726, 21.942], [-37.616, -9.572, 26.021], [-37.612, -9.556, 23.232], [-37.616, -7.267, 27.309], [-37.613, -7.251, 21.93], [-39.614, -6.104, 26.031], [-39.611, -6.096, 23.239], [-39.616, -3.794, 27.315], [-39.62, -3.788, 21.935], [-31.599, -13.04, 26.023], [-31.596, -13.032, 23.234], [-31.604, -10.731, 27.303], [-31.598, -10.727, 21.93], [-33.602, -9.576, 26.02], [-33.594, -9.566, 23.23], [-33.607, -7.268, 27.304], [-33.608, -7.256, 21.934], [-35.613, -6.113, 26.031], [-35.611, -6.108, 23.241], [-35.609, -3.796, 27.301], [-35.616, -3.789, 21.949], [-29.594, -9.581, 26.031], [-29.597, -9.577, 23.241], [-29.597, -7.262, 27.298], [-29.602, -7.26, 21.948], [-31.606, -6.111, 26.027], [-31.609, -6.105, 23.24], [-31.602, -3.793, 27.295], [-31.605, -3.788, 21.948], [-33.608, -2.639, 26.024], [-33.61, -2.631, 23.236], [-33.608, -0.324, 27.296], [-33.613, -0.32, 21.93], [-25.595, -9.584, 26.03], [-25.603, -9.576, 23.24], [-25.59, -7.263, 27.292], [-25.597, -7.257, 21.943], [-27.595, -6.106, 26.022], [-27.602, -6.093, 23.234], [-27.596, -3.793, 27.298], [-27.599, -3.785, 21.93], [-29.598, -2.633, 26.024], [-29.598, -2.63, 23.235], [-29.604, -0.322, 27.302], [-29.601, -0.318, 21.935], [-23.587, -6.109, 26.017], [-23.59, -6.101, 23.229], [-23.59, -3.795, 27.29], [-23.591, -3.785, 21.931], [-25.597, -2.637, 26.021], [-25.6, -2.632, 23.233], [-25.593, -0.323, 27.293], [-25.592, -0.314, 21.95], [-19.583, -6.109, 26.022], [-19.585, -6.113, 23.233], [-19.583, -3.79, 27.287], [-19.581, -3.791, 21.948], [0.078, 0.01, 18.567], [-3.126, 0.293, 18.582], [-6.299, 0.571, 18.592], [-6.948, -5.207, 18.582], [-9.465, 0.864, 18.59], [-10.118, -4.904, 18.584], [-12.637, 1.16, 18.583], [-13.297, -4.613, 18.587], [-15.807, 1.443, 18.583], [-16.459, -4.341, 18.592], [-19.606, -4.063, 18.591], [-22.771, -3.761, 18.57], [-12.286, -1.802, 18.587], [-15.462, -1.52, 18.583], [-18.655, -1.229, 18.573], [-19.329, -7.03, 18.566], [-21.838, -0.924, 18.578], [-8.499, 3.686, 18.565], [-12.976, -7.578, 18.591], [-11.667, 3.987, 18.582], [-16.136, -7.311, 18.581], [-14.819, 4.268, 18.585], [-5.956, -2.391, 18.58], [-9.121, -2.095, 18.582], [-15.276, -7.374, 15.719], [-18.448, -7.085, 15.719], [-7.595, 3.615, 15.719], [-8.263, -2.169, 15.719], [-10.768, 3.904, 15.719], [-11.436, -1.88, 15.719], [-13.94, 4.193, 15.719], [-14.608, -1.59, 15.719], [-5.091, -2.458, 15.719], [-17.78, -1.301, 15.719], [-20.952, -1.012, 15.719], [-12.103, -7.664, 15.719], [-13.481, 1.229, 15.719], [-16.653, 1.518, 15.719], [-7.804, -5.134, 15.719], [-20.493, -3.977, 15.719], [-10.976, -4.844, 15.719], [-23.666, -3.688, 15.719], [-14.149, -4.555, 15.719], [-0.792, 0.072, 15.719], [-17.321, -4.266, 15.719], [-3.964, 0.361, 15.719], [-7.136, 0.65, 15.719], [-10.309, 0.939, 15.719], [-16.526, -4.338, 12.816], [-19.699, -4.048, 12.816], [-22.871, -3.759, 12.816], [-9.514, 0.868, 12.816], [-26.043, -3.47, 12.816], [-12.686, 1.157, 12.816], [-3.169, 0.289, 12.816], [-15.859, 1.446, 12.816], [-6.342, 0.578, 12.816], [-19.031, 1.735, 12.816], [-10.182, -4.916, 12.816], [-13.354, -4.627, 12.816], [-14.732, 4.265, 12.816], [-5.883, -2.386, 12.816], [-9.055, -2.097, 12.816], [-21.744, -0.94, 12.816], [-12.227, -1.808, 12.816], [-12.895, -7.592, 12.816], [-15.4, -1.519, 12.816], [-16.067, -7.302, 12.816], [-18.572, -1.23, 12.816], [-19.24, -7.013, 12.816], [-8.387, 3.687, 12.816], [-11.559, 3.976, 12.816], [-17.777, -1.301, 9.91], [-20.95, -1.012, 9.91], [-12.1, -7.663, 9.91], [-10.765, 3.904, 9.91], [-15.273, -7.374, 9.91], [-13.937, 4.193, 9.91], [-18.445, -7.085, 9.91], [-5.088, -2.458, 9.91], [-7.592, 3.615, 9.91], [-8.26, -2.169, 9.91], [-11.433, -1.88, 9.91], [-14.605, -1.59, 9.91], [-3.961, 0.361, 9.91], [-7.133, 0.65, 9.91], [-10.306, 0.94, 9.91], [-10.974, -4.844, 9.91], [-13.478, 1.229, 9.91], [-14.146, -4.555, 9.91], [-16.65, 1.518, 9.91], [-17.318, -4.266, 9.91], [-7.801, -5.134, 9.91], [-20.49, -3.977, 9.91], [-23.663, -3.688, 9.91], [-0.789, 0.072, 9.91], [-19.028, 1.735, 7.035], [-10.179, -4.916, 7.035], [-13.351, -4.627, 7.035], [-26.04, -3.47, 7.035], [-16.524, -4.338, 7.035], [-3.166, 0.289, 7.035], [-19.696, -4.048, 7.035], [-6.339, 0.579, 7.035], [-22.868, -3.759, 7.035], [-9.511, 0.868, 7.035], [-12.683, 1.157, 7.035], [-15.856, 1.446, 7.035], [-19.237, -7.013, 7.035], [-8.384, 3.687, 7.035], [-11.556, 3.976, 7.035], [-12.224, -1.808, 7.035], [-14.729, 4.265, 7.035], [-15.397, -1.519, 7.035], [-5.88, -2.386, 7.035], [-18.569, -1.229, 7.035], [-9.052, -2.097, 7.035], [-21.741, -0.94, 7.035], [-12.892, -7.592, 7.035], [-16.064, -7.302, 7.035]]}}], "notes_on_the_results": {"notes": ["in the slab's own method the sheet's conduction edge lies at +0.10 eV from the Fermi level, so with 0.1 eV of smearing electrons enter that band and hold the Fermi level there; the electron barrier uses HSE06's edge with its spin–orbit shift, which lies at +0.15 eV from that one"]}, "run_times": ["starting structure from the learned potential PET-MAD, 2 runs (160 to 184 atoms): 42 to 64 s each on 16 vCPUs (Intel Xeon).", "r²SCAN+rVV10 relaxation in our DFT code, 2 runs (160 to 184 atoms): 2,020 to 2,591 s each on 60 vCPUs (AMD EPYC).", "r²SCAN+rVV10 single point in our DFT code, 2 runs (160 to 184 atoms): 343 to 550 s each on 60 vCPUs (AMD EPYC).", "r²SCAN+rVV10 single points on the whole and its two parts in our DFT code, 2 runs (160 to 184 atoms): 615 to 657 s each on 60 vCPUs (AMD EPYC, Intel Xeon)."]}